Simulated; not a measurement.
{"formula": "Zr5In2Ge2", "space_group": "Cmce", "property": "relaxed structure and formation energy", "method": {"name": "r²SCAN", "program": "dft", "known_error": "On alloys and other crystals with few anions or none in our tests, it missed measured formation enthalpies by 0.05 eV per atom and volumes by 1.5% on average. Its competing phases and elements may have used any of our builds. Put on one zero, their energies agreed within 0.13 meV per atom in nine of ten, but about one magnetic run in fifty ended in another state."}, "notes": ["A learned potential took the relaxation's first steps, and DFT finished it. No distortion of lower symmetry was looked for, except any that an order of spins or orbitals brings, so the crystal may be unstable against one.", "The hull is built from a list of measured and predicted phases of these elements, in the same method. Most of those were relaxed by a learned potential and then loosely by DFT, which in a few left the potential's cell as it was.", "In our tests the cohesive energies of 22 transition metals missed by 0.4 eV per atom on average, and a compound carries its elements' errors in proportion.", "The states at the Fermi level are averaged over about 0.1 eV.", "A label such as Zr1 counts that element's sites, in the structure's order.", "Our list of phases has no other structure of this formula, so none was compared."], "values": {"formation_energy_eV_per_atom": -0.606, "energy_above_hull_meV_per_atom": 86, "cohesive_energy_eV_per_atom": 5.16, "band_gap_eV": 0.0, "states_at_fermi_level_per_eV_per_atom": 0.54, "unenhanced_sommerfeld_coefficient_mJ_per_K2_per_mol_of_atoms": 1.28, "density_g_per_cm3": 7.15, "volume_Å3_per_atom": 21.44, "magnetic_order": "none", "dimensions_of_bonding": 3, "is_polar": false, "nearest_neighbours_Å": {"Ge–Ge": 2.64, "Zr–Ge": 2.7, "Zr–In": 2.94}, "neighbours": {"Zr1": "4 Ge (2 at 2.87 and 2 at 2.89 Å), 2 In at 3.12 Å and 8 Zr (4 at 3.23 and 4 at 3.24 Å)", "Zr2": "3 Ge (1 at 2.70, 1 at 2.86 and 1 at 2.87 Å), 3 In (1 at 2.94, 1 at 3.01 and 1 at 3.02 Å) and 4 Zr at 3.23 to 3.63 Å", "In": "7 Zr at 2.94 to 3.12 Å", "Ge": "1 Ge at 2.64 Å and 8 Zr at 2.70 to 2.89 Å"}, "shortest_distances_of_other_pairs_Å": {"In–In": 3.77}, "lowest_mixture_of_other_formulas": [{"formula": "Zr5Ge3", "space_group": "P6_3/mcm", "share_of_atoms": 0.593, "formation_energy_eV_per_atom": -0.874, "structure_is_from": "the Materials Project"}, {"formula": "ZrIn", "space_group": "P4/mmm", "share_of_atoms": 0.222, "formation_energy_eV_per_atom": -0.434, "structure_is_from": "the Materials Project"}, {"formula": "Zr2In3", "space_group": "P4/m", "share_of_atoms": 0.185, "formation_energy_eV_per_atom": -0.42, "structure_is_from": "Alexandria"}], "energy_above_that_mixture_meV_per_atom": 86}, "structure": {"cell": {"a": 14.421, "b": 7.339, "c": 7.292}, "sites": [["Zr", "4a", 0, 0, 0], ["Zr", "16g", 0.1234, 0.1762, 0.3254], ["In", "8d", 0.2163, 0, 0], ["Ge", "8f", 0, 0.1274, 0.6282]], "relaxed_in": "r²SCAN", "before_relaxation": {"source": "a calculated one from the Alexandria database", "space_group": "Cmce", "cell": {"a": 14.512, "b": 7.355, "c": 7.307}, "sites": [["Zr", "4a", 0, 0, 0], ["Zr", "16g", 0.1232, 0.1772, 0.3246], ["In", "8d", 0.217, 0, 0], ["Ge", "8f", 0, 0.1265, 0.6278]]}}, "notes_on_the_results": {"notes": ["The formation energy is relative to ω-Zr (lower in r²SCAN than its usual form), tetragonal In and diamond Ge.", "No lower state came from starting with parallel or opposed spins."]}, "run_times": {"relaxation_and_ground_state": ["The learned potential PET-MAD, first guess at the structure, which DFT may not use (18 atoms): 15 s on 4 vCPUs (Intel Xeon).", "r²SCAN single point, 2 runs (18 atoms): 20 s (90 k-points, light settings) and 46 s (36 k-points, spin-polarised) on 4 vCPUs (Intel Xeon).", "r²SCAN single point, 10 runs (18 atoms): from 8 s to 36 s (both of those: 90 k-points, spin-polarised, light settings) on 16 vCPUs, summing to 4.2 min.", "r²SCAN relaxation (18 atoms, 96 k-points, 5 steps): 19 s on 16 vCPUs (Intel Xeon).", "r²SCAN single point with band energies (18 atoms, 128 k-points, bands at 127 k-points): 44 s on 16 vCPUs (Intel Xeon).", "Together these used 89 vCPU-minutes."]}}